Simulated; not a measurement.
{"formula": "InSbS", "space_group": "C2/m", "property": "point defect", "of": {"defect": "interstitial H"}, "method": {"name": "HSE06 supercell at one k-point, with the atoms held where r²SCAN+rVV10 left them after a search in PBEsol, and corrected for its size", "program": "VASP 6.6.1, with our DFT code for the band gap and the permittivities, and pydefect 0.10.1 for the correction", "known_error": "Hydrogen's levels were 0.09 eV from measured ones on average in eight semiconductors."}, "notes": ["Charges from +1 to −1 were calculated, in a supercell of 48 atoms whose images lie 11.2 Å apart. There, at one mean-value k-point, away from Γ, VASP relaxed 13 defect structures with PBEsol, and then, with r²SCAN+rVV10, the best at each charge that the defect held. A relaxation stops, often at its first step in the second functional, once it is predicted to gain under 4 meV more in the first or 8 meV in the second, and that gain is counted. One that runs out of steps may have up to 50 meV left. The size correction (after Kumagai and Oba) uses a static permittivity of 7.8 to 12.8 by axis.", "Only its likeliest places were calculated, so a lower one may have been missed. Only the nearest neighbours are listed, so longer bonds may be left out.", "The remaining notes are on the crystal's structure and ground state.", "Without spin–orbit coupling, a narrow gap in r²SCAN+rVV10 of a compound of Sb, Te, Hg or Tl can be too wide as well as too narrow."], "caution": "The crystal's structure or ground state is in some doubt; see the notes after the results.", "values": {"host_band_gap_eV": 1.41, "stable_charges": [1, -1], "transition_levels": [{"charges": "+1/-1", "above_valence_band_eV": 0.93, "below_conduction_band_eV": 0.48}]}, "structure": {"cell": {"a": 12.235, "b": 3.984, "c": 7.87, "beta": 112.81}, "sites": [["In", "4i", 0.176, 0, 0.1063], ["Sb", "4i", 0.1584, 0, 0.448], ["S", "4i", 0.3891, 0, 0.1122]], "relaxed_in": "r²SCAN+rVV10", "starting_structure": "a calculated one from the Alexandria database"}, "ground_state": {"method": "r²SCAN+rVV10", "program": "our DFT code", "energy_above_hull_meV_per_atom": 57, "magnetic_order": "none"}, "notes_on_the_results": {"notes": ["VASP then ran HSE06 on three of the defect's structures and on the perfect cell, with the atoms held. Those are the states that were stable in r²SCAN or might become so, and the hybrid hasn't tested any other charge. The valence-band top is the perfect cell's highest level, moved by r²SCAN's step from its k-point to the true top, and the gap of 1.4 eV is HSE06's by our DFT code. These values leave out spin–orbit coupling, which narrows the ground state's gap by 0.06 eV.", "As the Fermi level rises through the gap, the defect's charge goes from +1 to −1. (+1/−1) lies 0.93 eV above the valence-band top and 0.48 eV below the conduction-band bottom. It takes more than one electron at once (negative U), and there the charge 0 lies 0.27 eV higher.", "Counting from the valence-band top, the study from r²SCAN+rVV10's energies, in the same gap, has (+1/−1) at 0.80 eV.", "At a charge of +1, it has 1 S at 1.36 Å. At a charge of −1, it has 1 Sb at 1.82 Å.", "The remaining notes are on the crystal's structure and ground state.", "The crystal lies 57 meV per atom above another structure of this formula, one from our own calculations in space group Pnma."]}, "run_times": {"this_property": ["Our DFT code, r²SCAN single point, 2 runs (6 atoms): 3 s (60 k-points) and 10 s (240 k-points) on 4 vCPUs.", "Our DFT code, r²SCAN single point with band energies (6 atoms, 60 k-points, bands at 114 k-points): 4 s on 16 vCPUs (AMD EPYC).", "Our DFT code, r²SCAN single point with band energies, 4 runs (6 atoms): from 3 s (60 k-points, bands at 11 k-points) to 12 s (108 k-points, bands at 4 k-points) on 4 vCPUs, summing to 24 s.", "Our DFT code, HSE06 single point with band energies (6 atoms, 108 k-points, bands at 5 k-points): 82 s on 16 vCPUs (AMD EPYC).", "Our DFT code, r²SCAN DFPT Γ-point phonons, permittivity and Born charges with their ground state (6 atoms, 108 k-points, further k-points of its own for the field's response): 32 s on 16 vCPUs (AMD EPYC).", "pydefect, finite-size charge corrections, 15 runs: 2 to 4 s each on 4 vCPUs, summing to 41 s.", "Its runs, timed or not, include those on the perfect crystal, and the semilocal search for the defect's structures."]}}